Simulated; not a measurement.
{"fragment": "SiH3SiH2SiH2", "formula": "Si3H7", "covered_by": "PF3*, 7 in the cell, or 4.4 a nm²", "face": "MnP-type RhSi(011)", "about": "Part of a network of reactions for the thermal atomic layer deposition of RhSi on itself. The slab was cut from the crystal at rev-vdW-DF2's lattice (a = 5.570, b = 3.107, c = 6.393 Å), and is 7.0 Å thick, with its lowest 50% of atoms held and Si outermost. In rev-vdW-DF2 it had the lowest surface energy of 38 endings of 9 low-index faces that aren't polar, each in its smallest cell, at chemical potentials midway between those of the film's equilibria with its two neighbouring solids. In rev-vdW-DF2's tests of this slab with Cl, CO and an adatom, a finer k-mesh than the energies' moved an energy of adsorption by up to 0.02 eV (1.2%), and more held layers by 0.05 eV (3.8%), where the percentages are of those energies' mean size. The film is taken to be this form of the crystal, though it may grow in another, or be amorphous.", "method": "Plane-wave PAW DFT in our DFT code. rev-vdW-DF2 made the structures and vibrations, from starts that learned potentials proposed, and r²SCAN+rVV10, optB88-vdW and RPBE are single points on those structures. optB88-vdW is close kin to rev-vdW-DF2, so their agreement shows little. RPBE has no dispersion, so it binds large fragments too weakly, to the slab and to each other. A star marks what is adsorbed. Energies are electronic, with no zero-point energy unless they say so. PET-MAD ran with D3 dispersion. The slab is Rh48Si48, with its lowest 48 atoms held, in a cell of 1.58 nm² by 27.5 Å, with a dipole correction. Its k-mesh is 2×2 shifted for structures and 2×2 shifted for energies, which are extrapolated from a Gaussian smearing of 0.2 eV. Each energy had a search for lower electronic states. rev-vdW-DF2's also tested for a magnet, and the other methods have spin only where it found one. In a bond or a structure the slab's atoms are marked (s) and the layer's (l), and z is from the slab's highest atom under the layer alone. Atoms count as bonded within 1.22 times the sum of their covalent radii plus 0.1 Å, and hollows of different stacking aren't told apart. Wavenumbers are with the slab held still, so by the reduced mass the stretch of a bond to one of its atoms is too low, by up to about half where that atom is much the lighter. The layer is held still too, so the stretch of a heavy atom's bond to one of its light atoms can be several times too low. The layer's copies are spectators, and whatever the equation names is added to them. Every structure has that same count, which stay whole on the slab but are arranged anew, and its energy is taken against the layer alone, as its own search arranged it, which needn't be the lowest way. What is added can squeeze the spectators into the rest of a small cell, which can cost more than on a wide face at this coverage. Only a metal atom that is added, bare or in a complex, may bond to spectators, and not if one of its ligands is their like. Any other bond to one counts as another species, and so as another step. Whether such a layer would form, or last at a process's temperature, isn't tested here.", "the_layer_alone_in_rev-vdW-DF2": {"copies_by_their_bonds": {"P to 1 Rh": 7}}, "known_errors": ["Against 9 binding energies of H, O and small molecules on Ru, Rh and Ir, derived from measurements, the mean absolute error was 0.33 eV (29% of the mean size) in rev-vdW-DF2, 0.49 (43%) in r²SCAN+rVV10, 0.33 (29%) in optB88-vdW and 0.29 (25%) in RPBE. In rev-vdW-DF2, all of them were too strong. RPBE's error is mostly that of NH₃ and two alkanes, which it binds too weakly or not at all. In rev-vdW-DF2, 7 differences between them of over 0.2 eV (0.61 on average) were 25% off, and 100% had the right sign. So rev-vdW-DF2 missed our pass mark (0.2 eV and 25%, with differences under 50% off and 85% right in sign). Trends between faces are barely tested. No measured case had a halogen, a precursor or a large ligand, or was on Mo or a compound.", "That check is of clean faces. Among spectators only two values were checked, water's binding among O on Ru and CO's barrier to burning among O on Rh (with 0.44 of a layer, against the measured 0.5), and the mean absolute error was 0.18 eV (20% of the mean size) in rev-vdW-DF2, 0.33 (37%) in r²SCAN+rVV10, 0.18 (21%) in optB88-vdW and 0.27 (30%) in RPBE. These are too few for a pass.", "A lower arrangement may exist. A fragment that is no step's reactant has seldom had such a start.", "Of 161 random states and tops on covered faces, a search twice as long from another seed found one lower by over 0.1 eV for 29 (18%), by 1.12 eV at most, and only a higher one for 25. It found one for 1 of the 2 that had none.", "In 14 random cases with no spin in the narrower cells, VASP's r²SCAN+rVV10 gave the saddles' heights over their two ends within 0.008 eV of this program's on average (1.0% of their mean size), and 0.04 eV at worst."], "search": "The learned potential PET-MAD relaxed 64 starts, and then 32 changes to the lowest. Some were set aside, as a spectator rose out of contact with the slab (11 starts); a spectator broke up (9 starts); it broke up (3 starts); it bonded to a spectator (1 start). Another learned potential relaxed the lowest again. DFT relaxed 5 of the proposed structures.", "reaction": "3 SiH4(g) → SiH3SiH2SiH2* + 2.5 H2(g)", "its_energy_eV": {"covered": {"rev-vdW-DF2": -0.4, "r²SCAN+rVV10": -0.53, "optB88-vdW": -0.37, "RPBE": 0.91, "range": "1.44 eV, 261% of their mean size (0.16 eV without RPBE)", "signs": "differ, but only by RPBE's"}, "clean": {"rev-vdW-DF2": -1.84, "r²SCAN+rVV10": -2.03, "optB88-vdW": -1.54, "RPBE": -0.47}}, "rise_from_the_clean_face_eV": {"rev-vdW-DF2": 1.44, "r²SCAN+rVV10": 1.49, "optB88-vdW": 1.16, "RPBE": 1.38, "range": "0.33 eV, 24% of their mean size (0.33 eV without RPBE)", "signs": "agree"}, "in_rev-vdW-DF2": {"bonded": "Si to 1 Rh and 2 Si; H to 1 Si (×2)", "bonded_on_the_clean_face": "Si to 2 Rh (×2); Si to 1 Rh and 1 Si; H to 1 Si; H to 1 Rh", "bonds_to_the_slab_Å": {"Si1–Rh(s)": [2.35], "Si1–Si(s)": [2.58, 2.69], "H2–Si(s)": [1.77], "H3–Si(s)": [1.81]}, "own_bonds_Å": {"Si1–H2": 1.65, "Si1–H3": 1.63, "Si1–Si4": 2.38, "Si4–H5": 1.49, "Si4–H6": 1.49, "Si4–Si7": 2.35, "Si7–H8": 1.49, "Si7–H9": 1.49, "Si7–H10": 1.49}, "bader_charge_e": 0.02, "bader_charges_e": {"Si1": 1.0, "Si4": 1.39, "Si7": 2.05}, "work_function_eV": {"the_layer_alone": 5.37, "with_it": 5.0}, "wavenumbers_cm-1": "45 70 96 106 158 166 205 222 366 402 448 485 493 558 661 670 732 837 890 918 921 940 1077 1451 1542 2144 2152 2170 2174 2186", "to_the_nearest_spectators_Å": ["H3–F(l) 2.48", "H3–F(l) 2.58", "H2–P(l) 2.95"], "structure_Å": "Si1 0.00 0.00 1.71; H2 0.15 1.64 1.77; H3 -1.62 0.12 1.85; Si4 0.37 -0.49 4.02; H5 1.74 -1.04 4.21; H6 -0.65 -1.53 4.32; Si7 -0.02 1.43 5.31; H8 0.87 2.55 4.87; H9 0.27 1.09 6.73; H10 -1.45 1.83 5.17; Rh(s) 0.22 -0.24 -0.61; Si(s) 0.39 2.12 0.09; Si(s) -2.03 -0.35 0.14; F(l) -3.55 1.39 2.74; F(l) -3.28 -1.47 3.02; P(l) -0.86 4.41 1.92"}, "run_times": ["a search for a fragment's layers with the learned potential PET-MAD (144 atoms): 4,945 s on 16 vCPUs (AMD EPYC).", "anneals by molecular dynamics, and relaxations with a learned potential, and not DFT (124 atoms): 67 s on one shared H100.", "relaxations with a learned potential, and not DFT, 2 runs (124 to 134 atoms): 1 to 2 s each on one shared H100.", "rev-vdW-DF2 relaxation of a slab in our DFT code, 9 runs (124 to 134 atoms): 134 to 730 s each on 16 vCPUs (AMD EPYC, Intel Xeon).", "rev-vdW-DF2 single point on a slab in our DFT code, with a search for lower electronic states, 4 runs (124 to 134 atoms): 41 to 423 s each on 16 vCPUs (AMD EPYC).", "a search for a fragment's poses with the learned potential PET-MAD (106 atoms): 856 s on 16 vCPUs (AMD EPYC).", "a search for a fragment's poses among spectators with the learned potential PET-MAD (134 atoms): 765 s on 16 vCPUs (Intel Xeon).", "r²SCAN+rVV10 single point on a slab in our DFT code, with a search for lower electronic states, 2 runs (124 to 134 atoms): 188 to 258 s each on 16 vCPUs (AMD EPYC, Intel Xeon).", "optB88-vdW single point on a slab in our DFT code, with a search for lower electronic states, 2 runs (124 to 134 atoms): 46 to 68 s each on 16 vCPUs (AMD EPYC).", "RPBE single point on a slab in our DFT code, with a search for lower electronic states, 2 runs (124 to 134 atoms): 35 to 73 s each on 16 vCPUs (AMD EPYC, Intel Xeon).", "rev-vdW-DF2 force constants of an adsorbate by finite differences in our DFT code, 2 runs (134 atoms): 874 to 1,425 s each on 16 vCPUs (AMD EPYC, Intel Xeon)."]}